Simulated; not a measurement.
{"formula": "C16H18Cl2O2Sn", "space_group": "P-1", "property": "band gap", "method": {"name": "HSE06, without phonons or spin–orbit coupling, but for the values that name the coupling", "program": "dft", "known_error": "In our tests on crystals of molecules or rare-gas atoms, HSE06's gap was 2 to 4.6 eV narrower than our G₀W₀'s and 3.8 narrower than one measured band gap, though 0.3 above one edge of absorption."}, "notes": ["HSE06's band edges were sought on its k-mesh, at points where the ground state's bands lie at or near their edges, and where its own levels pointed to a narrower gap. So a place that symmetry doesn't fix is usually taken from those bands, and is only rough.", "The change that spin–orbit coupling makes to the gap is from HSE06 made self-consistent with it.", "Coordinates of k are in the reciprocal axes of the conventional cell."], "values": {"band_gap_eV": 4.25, "gap_type": "indirect", "valence_top_at": "zone-boundary point k = (0.5, 0, 0)", "conduction_bottom_at": "zone-boundary point k = (0, 0.5, −0.5)", "least_direct_gap_eV": 4.34, "least_direct_gap_at": "near k = (0.02, −0.4, 0.3)", "band_gap_with_spin_orbit_eV": 4.25, "least_direct_gap_with_spin_orbit_eV": 4.35}, "structure": {"cell": {"a": 7.285, "b": 8.446, "c": 13.69, "alpha": 91.52, "beta": 83.14, "gamma": 82.02}, "sites": [["Sn", "2i", 0.2474, 0.2561, 0.2428], ["H", "2i", -0.0318, 0.1736, 0.9128], ["H", "2i", 0.0761, 0.8811, 0.9015], ["H", "2i", 0.1614, 0.1312, 0.703], ["H", "2i", 0.1605, 0.8817, 0.3997], ["H", "2i", 0.1836, 0.4212, 0.69], ["H", "2i", 0.1944, 0.3634, 0.9008], ["H", "2i", 0.21, 0.9639, 0.1671], ["H", "2i", 0.2329, 0.9508, 0.5559], ["H", "2i", 0.2289, 0.6383, 0.8311], ["H", "2i", 0.2541, 0.1018, 0.0736], ["H", "2i", 0.2899, 0.5256, 0.5289], ["H", "2i", 0.2427, 0.6471, 0.9609], ["H", "2i", 0.347, 0.8337, 0.3011], ["H", "2i", 0.3722, 0.4849, 0.3503], ["H", "2i", 0.3951, 0.8162, 0.4248], ["H", "2i", 0.4165, 0.5207, 0.8813], ["H", "2i", 0.463, 0.7371, 0.1252], ["H", "2i", 0.4605, 0.691, 0.6723], ["C", "2i", 0.1164, 0.1291, 0.9022], ["C", "2i", 0.176, 0.9648, 0.896], ["C", "2i", 0.2065, 0.1788, 0.6327], ["C", "2i", 0.2207, 0.3404, 0.6257], ["C", "2i", 0.2486, 0.0756, 0.5496], ["C", "2i", 0.2446, 0.2365, 0.8949], ["C", "2i", 0.2807, 0.399, 0.535], ["C", "2i", 0.309, 0.1356, 0.46], ["C", "2i", 0.2993, 0.0512, 0.141], ["C", "2i", 0.3087, 0.8839, 0.3759], ["C", "2i", 0.3288, 0.2978, 0.4511], ["C", "2i", 0.3229, 0.6334, 0.8877], ["C", "2i", 0.3928, 0.3548, 0.3528], ["C", "2i", 0.3662, 0.9108, 0.8826], ["C", "2i", 0.4351, 0.18, 0.8803], ["C", "2i", 0.5008, 0.9835, 0.1262], ["O", "2i", 0.3478, 0.0455, 0.3731], ["O", "2i", 0.4431, 0.7531, 0.8752], ["Cl", "2i", 0.0605, 0.7634, 0.676], ["Cl", "2i", 0.1583, 0.4819, 0.145]], "relaxed_in": "r²SCAN+rVV10", "starting_structure": "a measured one from the Crystallography Open Database"}, "ground_state": {"method": "r²SCAN+rVV10", "program": "dft", "energy_above_hull_meV_per_atom": 177, "band_gap_eV": 3.51, "band_gap_with_spin_orbit_eV": 3.52, "magnetic_order": "none"}, "notes_on_the_results": {"notes": ["The remaining notes are on the crystal's structure and ground state.", "Its volume ends 6% smaller than in the measured structure from which it began. The calculation leaves out thermal and zero-point expansion."]}, "run_times": {"this_property": ["HSE06 single point with band energies, 2 runs (78 atoms): 41 s (6 k-points, bands at 3 k-points) and 64 s (8 k-points, bands at 5 k-points) on 32 vCPUs (Intel Xeon).", "HSE06+SOC single point with band energies (78 atoms, 6 k-points, bands at 3 k-points): 3.7 min on 32 vCPUs (Intel Xeon).", "Together these used 2.9 vCPU-hours."]}}